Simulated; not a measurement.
{"material": "amorphous Sn₅₅Ga₂₉Al₁₆ oxide", "nominal_atomic_percent": {"Al": 5.77, "Ga": 10.45, "O": 63.96, "Sn": 19.82}, "how_its_cells_were_made": "The learned potential PET-MAD-S 1.6 cooled 6 melts of about 99 atoms (starting temperature 3100 to 3800 K) at 69 to 85 K/ps, with its pressure corrected to DFT's, to 45% of their starting temperature, and then to 300 K in a few ps. VASP, in r²SCAN+rVV10 without spin, then relaxed each glass's atoms and volume at 0 K. Springs kept the hot anions from pairing. So fast a quench leaves more disorder than a real glass has, and the composition may really crystallise or unmix.", "cell": "Number 3 of 6. One cell's values scatter about the glass's.", "atoms_in_the_cell": {"Al": 6, "Ga": 10, "O": 62, "Sn": 19}, "structure": {"method": "A learned potential's quench, last relaxed in r²SCAN+rVV10 by our DFT code.", "cubic_cell_side_angstrom": 10.544, "positions_angstrom": {"Al": [[5.02, 5.25, 7.7], [2.5, 3.3, 4.02], [6.25, 7.81, 8.09], [6.88, 6.09, 2.69], [0.04, 9.33, 10.49], [3.31, 7.57, 9.12]], "Ga": [[9.34, 0.71, 2.88], [5.07, 8.7, 5.24], [7.96, 5.47, 6.24], [4.24, 9.92, 0.78], [8.66, 2.1, 5.96], [9.49, 7.22, 1.36], [5.31, 7.16, 0.33], [2.32, 6.94, 1.46], [6.54, 8.91, 2.76], [0.83, 1.04, 5.61]], "O": [[1.78, 6.65, 9.24], [9.43, 0.57, 9.32], [3.6, 0.62, 7.06], [6.1, 9.87, 1.21], [10.09, 2.34, 7.07], [1.37, 10.5, 10.32], [7.27, 4.97, 1.32], [0.53, 4.48, 8.83], [6.5, 6.24, 7.02], [8.09, 7.43, 2.59], [6.38, 0.95, 9.31], [5.8, 2.36, 1.18], [2.02, 7.16, 3.3], [3.75, 0.75, 10.07], [4.57, 6.9, 8.15], [9.34, 2.97, 2.68], [3.64, 6.34, 0.17], [5.67, 9.18, 6.93], [8.99, 9.07, 0.66], [0.56, 2.73, 0.35], [10.51, 8.36, 4.12], [0.67, 8.05, 1.12], [5.19, 9.9, 3.75], [0.88, 6.94, 6.42], [10.08, 5.83, 2.58], [5.92, 4.43, 9.2], [8.32, 1.07, 1.31], [4.51, 8.64, 9.98], [6.63, 5.19, 4.12], [7.61, 3.61, 6.04], [7.81, 0.67, 6.77], [3.49, 7.92, 5.43], [1.64, 5.2, 1.14], [10.34, 8.54, 8.86], [1.81, 2.12, 8.44], [2.58, 8.84, 8.12], [6.86, 2.33, 3.45], [9.43, 6.22, 10.33], [3.59, 0.71, 2.08], [1.86, 10.15, 4.73], [5.62, 7.22, 2.09], [1.72, 2.61, 2.63], [4.55, 4.3, 6.16], [3.03, 8.77, 1.66], [0.47, 0.17, 2.19], [8.11, 9.92, 3.49], [5.08, 2.44, 7.9], [6.71, 6.96, 9.74], [7.46, 9.15, 8.74], [5.42, 1.6, 5.42], [9.78, 1.25, 4.69], [8.81, 8.43, 6.49], [2.12, 2.4, 5.5], [3.38, 4.48, 8.22], [0.68, 10.32, 7.02], [8.49, 3.34, 10.07], [4.22, 3.13, 3.67], [3.32, 3.18, 0.15], [6.55, 7.91, 4.48], [1.29, 4.56, 4.1], [9.07, 6.24, 5.02], [8.82, 5.52, 7.92]], "Sn": [[1.51, 9.18, 2.96], [7.75, 5.22, 9.74], [7.62, 10.34, 10.43], [0.35, 4.04, 2.14], [5.8, 0.64, 7.25], [5.13, 2.55, 9.89], [8.55, 8.25, 4.58], [2.38, 0.21, 8.59], [2.13, 1.58, 0.94], [9.13, 9.86, 7.74], [5.9, 3.57, 4.88], [10.49, 6.51, 8.48], [7.67, 2.97, 1.59], [0.47, 6.34, 4.39], [5.11, 1.3, 3.27], [3.29, 2.78, 7.08], [2.28, 4.71, 9.86], [10.21, 2.61, 9.05], [1.89, 8.69, 6.23]]}}, "density": {"method": "The volume that VASP's r²SCAN+rVV10 gave after the learned potential's quench.", "known_error": "It was 4% from the measured density (root mean square) in 45 oxide glasses and dense films.", "g_per_cm3": 5.82}, "thermal_conductivity": {"method": "Calculated by the harmonic theory of Allen and Feldman, in r²SCAN+rVV10 without spin, by our plane-wave PAW DFT code. That relaxed the cell's atoms again at its volume, to 0.003 eV/Å, and found its force constants by perturbation theory, at 500 eV and Γ. They were interpolated to 4×4×4 wavevectors, with the long-ranged forces of the Born charges. A mode's diffusivity sums its couplings to the others by the heat flux, and we gave that sum's delta function a Gaussian's standard deviation of 1.2 meV, which is four spacings of the lower half of the modes. The modes have Bose–Einstein statistics, and the structure is frozen at every temperature. Anharmonicity, the long free paths of sound waves, any electrons' heat and a film's interfaces are left out.", "known_error": "It usually reads low, and it failed its check on films. For about 55 bulk oxide glasses at room temperature, it gave a median 0.8 of the measured value, and 0.65 to 1.1 for eight in ten. About a quarter of those were measured as diffusivities, which we multiplied by our own heat capacities. For 19 oxide and nitride films the median was 0.8 too, but that range was 0.5 to 1.6, and it predicted the changes between one laboratory's films no better than assuming none. In–Zn and In–Ga–Zn oxides read 0.45 to 0.75, and no oxide of Hf or Zr could be checked. Other temperatures are nearly unchecked, and the cold values can be much lower still, as Si₃N₄'s was at 100 K.", "at_300_k_w_per_m_k": 0.843, "along_x_y_and_z_at_300_k_w_per_m_k": [0.856, 0.866, 0.808], "by_temperature_w_per_m_k": {"100 K": 0.421, "150 K": 0.586, "200 K": 0.702, "250 K": 0.785, "300 K": 0.843, "400 K": 0.916, "500 K": 0.957, "600 K": 0.981}}, "dielectric_response": {"method": "Perturbation theory in r²SCAN+rVV10 by our DFT code, on a shifted 2×2×2 mesh, with the ions' part from the harmonic modes at Γ. One soft mode can dominate that part in a cell.", "known_error": "These weren't themselves checked against measurements. In 356 oxide cells both constants were a median 2% above those of a method in VASP, whose static constant erred by about 25% against measured oxides. That one was 1.6 to 1.8 times too high for five of nine films with much La or Zr, and only 0.4 to 0.6 of the four highest measured constants, those of Nb₂O₅, SrTa₂O₆, LaLuO₃ and a bismuth borate.", "electronic_dielectric_constant": 3.87, "static_dielectric_constant": 13.6, "mean_born_charges_e": {"Al": 3.01, "Ga": 3.07, "O": -2.03, "Sn": 4.05}}, "run_times": ["r²SCAN+rVV10 relaxation, perturbation theory with a field and Allen–Feldman sums in our DFT code (97 atoms): 496 s on 16 vCPUs (AMD EPYC)."]}